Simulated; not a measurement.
{"step": "Co(Cp)* + H* → Co* + CpH*", "abbreviations": {"CpH": "cyclopentadiene, C5H6", "Cp": "cyclopentadienyl, C5H5"}, "face": "CoSi₂(111)", "about": "Part of a network of reactions for the thermal atomic layer deposition of CoSi2 on itself. The slab was cut from the crystal at rev-vdW-DF2's lattice (a = 5.349 Å), and is 10.7 Å thick, with its lowest 50% of atoms held and Si outermost. In rev-vdW-DF2 it had the lowest surface energy of 18 endings of 9 low-index faces that aren't polar, each in its smallest cell, at chemical potentials midway between those of the film's equilibria with its two neighbouring solids. In rev-vdW-DF2's tests of this slab with Cl, CO and an adatom, a finer k-mesh than the energies' moved an energy of adsorption by up to 0.02 eV (1.6%), a wider cell (where the site was the same) by 0.01 eV (1.2%), and more held layers by 0.09 eV (7.5%), where the percentages are of those energies' mean size.", "method": "Plane-wave PAW DFT in our DFT code. rev-vdW-DF2 made the structures and vibrations, from starts that learned potentials proposed, and r²SCAN+rVV10, optB88-vdW and RPBE are single points on those structures. optB88-vdW is close kin to rev-vdW-DF2, so their agreement shows little, and RPBE has no dispersion, so it binds large fragments too weakly. A star marks what is adsorbed. Each fragment is alone in its cell on a clean face, where a film that grows is crowded and rough. Energies are electronic, with no zero-point energy unless they say so. The slab is Co36Si72, with its lowest 54 atoms held, in a cell of 1.12 nm² by 27.5 Å, with a dipole correction. Its k-mesh is 2×2 shifted for structures and 3×3 shifted for energies, which are extrapolated from a Gaussian smearing of 0.2 eV. Each energy had a search for lower electronic states. rev-vdW-DF2's also tested for a magnet, and the other methods have spin only where it found one. Wavenumbers are with the slab held still, so by the reduced mass the stretch of a bond to one of its atoms is too low, by up to about half where that atom is much the lighter. Reactants and products are each at their lowest found, and apart, from runs that aren't among those timed here. Atoms count as bonded within 1.22 times the sum of their covalent radii plus 0.1 Å, and hollows of different stacking aren't told apart.", "search": "The learned potential PET-MAD began 64 scans, and refined the lowest, which it also tried at 24 other places. Another learned potential climbed from 32 copies of the lowest tops. DFT tried 3 of the lowest paths, and a lower one may exist. Moves between sites and conformers are taken to be faster than the step. One calculator jumped between all these structures, which is the likely cause of any warning on its trajectory's energy.", "known_errors": ["Against 15 barriers of small molecules on Ru, Rh, Ir and NiAl, derived from measurements (three are those of functionals that match molecular beams, one of them RPBE), the mean absolute error was 0.41 eV (46% of the mean size) in rev-vdW-DF2, 0.50 (55%) in r²SCAN+rVV10, 0.35 (39%) in optB88-vdW and 0.16 (18%) in RPBE. On average rev-vdW-DF2 put the 7 from the gas 0.56 eV (77%) too low, the 5 splittings on the surface 0.29 eV (31%) too low and the 3 recombinations 0.28 eV (22%) too high. In rev-vdW-DF2, 29 differences between them of over 0.2 eV (0.87 on average) were 58% off, and 86% had the right sign. So rev-vdW-DF2 missed our pass mark (0.2 eV and 25%, with differences under 50% off and 85% right in sign). RPBE met it. Trends between faces are barely tested. No measured case had a halogen, a precursor or a large ligand, or was on Mo or a silicide.", "In all 26 whole reactions that were checked against tabulated enthalpies (of metal halides, carbonyls and RuO₄), all four methods put the way from the gaseous precursor to the film too far uphill, by a mean 1.6 to 1.9 eV a molecule (47% to 57% of the mean size). Their spread doesn't show this error, and how it's shared among the steps is unknown.", "A random 162 steps were searched again on PET-MAD alone, about three times as hard and from another seed. In rev-vdW-DF2 its top was over 0.1 eV lower (about 14% of a typical barrier) in 24, and that much higher in 11. Only 10 of the lower ones were converged saddles that lead to the products, and those were at most 0.5 eV lower.", "As a test of the program alone, VASP made r²SCAN+rVV10 single points on the same structures for 1099 steps of smaller fragments without spin. Its barriers differed from our DFT code's by a mean 0.004 eV (0.6% of their mean size), and by at most 0.03."], "outcome": "The top is a saddle that was converged on DFT's forces, with a negative curvature along its mode. DFT relaxations from its two sides gave the structures before and after it. Those could stop at 0.05 eV/Å, so either may be a shelf and no true minimum. It's the highest point of a path of several stages, not all of which DFT followed.", "top_above_the_reactants_eV": {"r²SCAN+rVV10": 1.92, "optB88-vdW": 1.79, "RPBE": 1.97}, "reaction_energy_eV": {"rev-vdW-DF2": 0.98, "r²SCAN+rVV10": 0.89, "optB88-vdW": 0.96, "RPBE": 1.22, "range": "0.33 eV, 33% of their mean size (0.09 eV without RPBE)", "signs": "agree"}, "rates": {"about": "By transition-state theory, at kT/h over the highest in free energy of the top and the two sides, with no tunnelling, diffusion or count of equivalent paths. Where two fragments meet, a constant is per site, and is to be multiplied by both coverages. The adsorbate's atoms vibrate harmonically on a rigid slab, with imaginary modes and those under 50 cm⁻¹ raised to that, which understates the entropy of what is loosely bound.", "°C": [200, 300, 400], "forward": {"rev-vdW-DF2_zero_point_change_to_the_top_eV": 0.04, "rev-vdW-DF2_prefactor_over_the_top_at_300_°C_per_s": "2.5e+12", "log10_rate_constant_per_s": {"rev-vdW-DF2": [-8.2, -4.6, -2.1], "r²SCAN+rVV10": [-8.6, -4.9, -2.3], "optB88-vdW": [-7.2, -3.8, -1.3], "RPBE": [-9.1, -5.3, -2.7], "range": [1.9, 1.5, 1.4], "range_without_RPBE": [1.4, 1.1, 1.0]}}, "backward": {"rev-vdW-DF2_zero_point_change_to_the_top_eV": -0.05, "rev-vdW-DF2_prefactor_over_the_top_at_300_°C_per_s": "5.8e+13", "log10_rate_constant_per_s": {"rev-vdW-DF2": [4.5, 6.2, 7.4], "r²SCAN+rVV10": [3.1, 5.1, 6.4], "optB88-vdW": [5.3, 6.9, 7.9], "RPBE": [6.2, 7.6, 8.6], "range": [3.1, 2.5, 2.2], "range_without_RPBE": [2.2, 1.8, 1.5]}}}, "in_rev-vdW-DF2": {"apart": {"Co(Cp)*": "Co to 3 Co and 4 Si", "H*": "H to 1 Co and 1 Si", "Co*": "Co to 3 Co and 4 Si", "CpH*": "C to 1 Co (×2); C to 1 Si (×2)"}, "along_the_path": {"before": {"eV_against_the_top_on_the_structures_mesh": -0.24, "parting_Co1–C4_Å": 2.03, "forming_C8–H12_Å": 1.1, "bonded": "Co to 3 Co and 4 Si; C to 1 Si"}, "top": {"eV_against_the_top_on_the_structures_mesh": 0.0, "parting_Co1–C4_Å": 2.74, "forming_C8–H12_Å": 1.1, "bonded": "Co to 3 Co and 4 Si; C to 1 Si"}, "after": {"eV_against_the_top_on_the_structures_mesh": -0.46, "parting_Co1–C4_Å": 4.15, "forming_C8–H12_Å": 1.1, "bonded": "Co to 3 Co and 4 Si; C to 1 Si"}}, "at_the_top": {"bonds_to_the_slab_Å": {"Co1–Si(s)": [2.21, 2.31, 2.31, 2.33], "Co1–Co(s)": [2.42, 2.53, 2.54], "C6–Si(s)": [1.95]}, "own_bonds_Å": {"C2–C4": 1.48, "C4–C6": 1.53, "C6–C8": 1.54, "C2–C10": 1.35, "C8–C10": 1.5}, "bader_charge_e": -0.81, "bader_charges_e": {"Co1": -0.2, "C2": -0.04, "C4": -0.18, "C6": -0.54, "C8": 0.04, "C10": -0.04}, "work_function_eV": {"clean": 5.15, "with_it": 4.37}, "d_band_centre_of_the_bonded_atoms_when_clean_eV": -1.26, "moment_of_the_cell_μB": 0.75, "largest_move_of_a_slab_atom_Å": 0.18, "wavenumbers_cm-1": "57i 72 97 136 150 183 191 222 257 446 540 667 710 758 795 883 905 920 935 974 1011 1031 1106 1125 1167 1208 1261 1334 1411 1551 2847 2876 2947 2989 3085 3107"}}, "run_times": ["a search for a fragment's poses with the learned potential PET-MAD (119 atoms): 917 s on 16 vCPUs (AMD EPYC).", "a search for a step's saddles with the learned potential PET-MAD (120 atoms): 8,991 s on 16 vCPUs (AMD EPYC).", "rev-vdW-DF2 search for a saddle and its ends in our DFT code, with the learned potential PET-MAD choosing the steps (120 atoms): 2,789 s on 16 vCPUs (AMD EPYC).", "rev-vdW-DF2 relaxation of a slab in our DFT code (108 atoms): 32 s on 16 vCPUs (AMD EPYC).", "rev-vdW-DF2 single point on a slab in our DFT code, with a search for lower electronic states, 2 runs (108 atoms): 19 to 245 s each on 16 vCPUs (AMD EPYC).", "r²SCAN+rVV10 single point on a slab in our DFT code, with a search for lower electronic states (108 atoms): 115 s on 16 vCPUs (AMD EPYC).", "optB88-vdW single point on a slab in our DFT code, with a search for lower electronic states (108 atoms): 45 s on 16 vCPUs (AMD EPYC).", "RPBE single point on a slab in our DFT code, with a search for lower electronic states (108 atoms): 34 s on 16 vCPUs (AMD EPYC).", "searches for saddles and their ends with a learned potential, and not DFT (120 atoms): 37 s on one shared H100.", "rev-vdW-DF2 single point on a slab in our DFT code, with a search for lower electronic states (120 atoms): 247 s on 32 vCPUs (AMD EPYC).", "r²SCAN+rVV10 single point on a slab in our DFT code, with a search for lower electronic states (120 atoms): 391 s on 32 vCPUs (Intel Xeon).", "optB88-vdW single point on a slab in our DFT code, with a search for lower electronic states (120 atoms): 246 s on 32 vCPUs (Intel Xeon).", "RPBE single point on a slab in our DFT code, with a search for lower electronic states (120 atoms): 187 s on 32 vCPUs (Intel Xeon).", "rev-vdW-DF2 force constants of an adsorbate by finite differences in our DFT code, 2 runs (120 atoms): 1,216 to 1,278 s each on 16 vCPUs (AMD EPYC)."]}